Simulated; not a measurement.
{"formula": "Ba2Cu2VF12", "space_group": "P-1", "property": "electronic permittivity and Born charges", "method": {"name": "HSE06 perturbation theory, with the ions held, on the structure from r²SCAN+U (U = 1 eV on V), in its magnetic order", "program": "dft", "known_error": "In our tests of HSE06 on 15 magnetic insulators, beside four in which it gave no value or didn't finish, the electronic permittivity was typically 6% from the measured one, and no crystal's mean error was much over 10%, except in two compounds of Eu, whose values were 20 and 51% too high."}, "notes": ["The indices and the reflectance, at normal incidence, hold well below the gap and above the vibrations, and the polarisability is by Clausius and Mossotti's relation. A single permittivity is a mean over directions, and the single index and the reflectance follow from the mean electronic permittivity. The principal indices are listed lowest first, and the birefringence is their spread.", "Tensors have x along a and y in the plane of a and b, and a Born tensor is that of the atom at its site's listed position, with a row for each direction of the field. An element's sites are numbered in the structure's order.", "The structure's stability wasn't tested in HSE06.", "The remaining notes are on the crystal's structure and ground state.", "r²SCAN+U can choose the wrong magnetic order, or give one to a crystal that really has none."], "caution": "Some of these results are doubtful; see the notes after them.", "values": {"electronic_permittivity": 2.52, "refractive_index": 1.59, "principal_refractive_indices": [1.572, 1.587, 1.601], "birefringence": 0.029, "reflectance_below_the_gap": 0.051, "electronic_polarisability_Å3_per_formula_unit": 18.4, "electronic_permittivity_tensor": [[2.53, 0.01, 0.02], [0.01, 2.53, 0.03], [0.02, 0.03, 2.49]], "born_charges_e": [{"site": "Ba", "mean": 2.75, "tensor": [[2.65, -0.05, -0.08], [0.05, 2.86, 0.16], [-0.07, 0.2, 2.73]]}, {"site": "Cu", "mean": 2.1, "tensor": [[2.13, -0.01, 0.13], [-0.07, 2.12, 0.09], [0.28, -0.04, 2.06]]}, {"site": "V", "mean": 4.44, "tensor": [[4.6, 0.21, 0.23], [0.13, 4.51, -0.13], [-0.2, 0.06, 4.21]]}, {"site": "F1", "mean": -1.17, "tensor": [[-0.83, -0.38, -0.12], [-0.37, -1.96, -0.04], [-0.07, -0.02, -0.71]]}, {"site": "F2", "mean": -1.19, "tensor": [[-1.26, 0.22, -0.69], [0.23, -0.72, 0.25], [-0.6, 0.21, -1.58]]}, {"site": "F3", "mean": -1.2, "tensor": [[-1.27, 0.16, -0.02], [0.15, -1.21, 0.06], [-0.08, 0.1, -1.11]]}, {"site": "F4", "mean": -1.15, "tensor": [[-1.07, -0.02, -0.04], [0, -1.23, -0.16], [-0.11, -0.2, -1.16]]}, {"site": "F5", "mean": -1.23, "tensor": [[-1.74, 0.19, 0.68], [0.18, -0.94, -0.08], [0.71, -0.09, -1.02]]}, {"site": "F6", "mean": -1.13, "tensor": [[-0.91, -0.22, 0.02], [-0.23, -1.18, -0.21], [0.04, -0.18, -1.31]]}]}, "structure": {"cell": {"a": 5.306, "b": 7.082, "c": 7.295, "alpha": 65.51, "beta": 69.59, "gamma": 71.58}, "sites": [["Ba", "2i", 0.2242, 0.2902, 0.2869], ["Cu", "2i", 0.4505, 0.7154, 0.3295], ["V", "1a", 0, 0, 0], ["F", "2i", 0.0287, 0.7428, -0.0059], ["F", "2i", 0.0924, 0.8779, 0.2586], ["F", "2i", 0.2308, 0.4498, 0.5655], ["F", "2i", 0.3253, 0.8482, 0.5309], ["F", "2i", 0.3694, 0.9958, 0.8626], ["F", "2i", 0.4635, 0.4149, 0.866]], "relaxed_in": "r²SCAN+U (U = 1 eV on V)", "starting_structure": "a calculated one from the Materials Project"}, "ground_state": {"method": "r²SCAN+U", "program": "dft", "energy_above_hull_meV_per_atom": 6, "magnetic_order": "antiferromagnetic", "kind_of_order_is_decided_in_this_method": false}, "notes_on_the_results": {"notes": ["Where the gap without exact exchange is narrow or closed, as it is here, HSE06's electronic permittivity can be far off.", "The remaining notes are on the crystal's structure and ground state.", "The magnetic order is undecided, since the lowest states are too close to rank with confidence.", "The crystal has moments on Cu, which has no U, and in our tests on such compounds the gap in r²SCAN+U was typically a third of HSE06's."]}, "run_times": {"this_property": ["HSE06 single point (34 atoms, 16 k-points, spin-polarised): 33 min on 16 vCPUs (AMD EPYC).", "HSE06 DFPT permittivity and Born charges with their ground state (34 atoms, 16 k-points, further k-points of its own for the field's response, spin-polarised): 13 min on 32 vCPUs (AMD EPYC).", "Together these used 16 vCPU-hours."]}}